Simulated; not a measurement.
{"formula": "Ag2WO4", "space_group": "Fd-3m", "property": "relaxed structure and ground state", "method": {"name": "rev-vdW-DF2", "program": "VASP 6.6.1", "in_general": "The crystal is relaxed with density functional theory in VASP, a plane-wave PAW code, using rev-vdW-DF2, a nonlocal van der Waals functional, with spin. DFT starts from a learned potential's guess (PET-MAD or PET-OMat) where that lies near the starting structure, and from the starting structure too where the guess goes far. A few collinear magnetic orders are tried wherever a moment survives, and the relaxation keeps the starting symmetry unless such an order lowers it. All this is at 0 K, for perfectly ordered crystals, without zero-point energy, spin–orbit coupling or a Hubbard U. VASP gives the energies, forces and stresses, and our own optimiser moves the atoms and the cell, with the stress corrected for the finite cutoff."}, "structure": {"origin_choice": 2, "cell": {"a": 9.371}, "sites": [["Ag", "16c", 0, 0, 0], ["W", "8b", 0.375, 0.375, 0.375], ["O", "32e", 0.2641, 0.2641, 0.2641]], "relaxed_in": "rev-vdW-DF2", "starting_structure": "a calculated one from the Open Quantum Materials Database", "before_relaxation": {"space_group": "Fd-3m", "origin_choice": 2, "cell": {"a": 9.34}, "sites": [["Ag", "16c", 0, 0, 0], ["W", "8b", 0.375, 0.375, 0.375], ["O", "32e", 0.2635, 0.2635, 0.2635]]}}, "values": {"volume_Å3_per_atom": 14.7, "density_g_per_cm3": 7.48, "formation_energy_eV_per_atom": -1.313, "band_gap_eV": 1.57, "least_direct_gap_eV": 1.57, "magnetic_order": "none"}, "notes_on_the_results": {"notes": ["Relaxed Ag₂WO₄: space group Fd-3m, 14 atoms in the primitive cell, 14.70 Å³ per atom, 7.48 g/cm³", "Neighbours: Ag has 6 O at 2.48 Å [AgO₆ octahedron, angles 84 to 96°]. W has 4 O at 1.80 Å [WO₄ tetrahedron]. O has 1 W at 1.80 Å and 3 Ag at 2.48 Å. The shortest Ag–Ag distance is 3.31 Å and Ag–W 3.89 Å.", "Formation energy: −1.313 eV per atom, from fcc Ag (space group Fm-3m), bcc W (space group Im-3m) and O₂ molecules.", "Magnetism: no moments survive from a start with parallel spins.", "Band gap (rev-vdW-DF2): 1.57 eV, direct, at Γ."]}, "run_times": {"this_calculation": ["The learned potential PET-MAD, first guess at the structure, which DFT may not use (14 atoms): 17 s on 4 vCPUs (AMD EPYC).", "VASP, rev-vdW-DF2 single point, 2 runs (14 atoms): 66 s (3×3×3 k-mesh, spin-polarised, light settings) and 86 s (5×5×5 k-mesh) on 16 vCPUs.", "The learned potential PET-OMat, finite-difference Hessian to precondition DFT's relaxation (14 atoms): 13 s on 4 vCPUs (AMD EPYC).", "VASP, rev-vdW-DF2 relaxation (14 atoms, 3×3×3 k-mesh, 3 steps): 1.9 min on 16 vCPUs (AMD EPYC).", "VASP, rev-vdW-DF2 single point with band energies (14 atoms, 4×4×4 k-mesh, bands at 34 k-points): 2.1 min on 16 vCPUs (AMD EPYC).", "Together these used 1.8 vCPU-hours."]}}